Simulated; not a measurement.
{"step": "RuOF4* → RuF4* + O*", "face": "Ru(0001)", "about": "Part of a network of reactions for the thermal atomic layer deposition of Ru on itself. The slab was cut from the crystal at rev-vdW-DF2's lattice (a = 2.711, c = 4.276 Å), and is 6.4 Å thick, with its lowest 50% of atoms held. In rev-vdW-DF2's tests of this slab with Cl, CO and an adatom, a finer k-mesh than the energies' moved an energy of adsorption by up to 0.01 eV (0.5%), a wider cell (where the site was the same) by 0.01 eV (0.6%), and more held layers by 0.07 eV (3.3%), where the percentages are of those energies' mean size.", "method": "Plane-wave PAW DFT in our DFT code. rev-vdW-DF2 made the structures and vibrations, from starts that learned potentials proposed, and r²SCAN+rVV10, optB88-vdW and RPBE are single points on those structures. optB88-vdW is close kin to rev-vdW-DF2, so their agreement shows little, and RPBE has no dispersion, so it binds large fragments too weakly. A star marks what is adsorbed. Each fragment is alone in its cell on a clean face, where a film that grows is crowded and rough. Energies are electronic, with no zero-point energy unless they say so. The slab is Ru64, with its lowest 32 atoms held, in a cell of 1.02 nm² by 22.5 Å, with a dipole correction. Its k-mesh is 2×2 shifted for structures and 3×3 shifted for energies, which are extrapolated from a Gaussian smearing of 0.2 eV. Each energy had a search for lower electronic states. rev-vdW-DF2's also tested for a magnet, and the other methods have spin only where it found one. Wavenumbers are with the slab held still, so by the reduced mass the stretch of a bond to one of its atoms is too low, by up to about half where that atom is much the lighter. Reactants and products are each at their lowest found, and apart, from runs that aren't among those timed here. For a metal complex that any cycle doses, a whole silane, H2, O2, O3 and N2O, that is only among the forms in which it lands from the gas. Free molecules and solids were relaxed in rev-vdW-DF2 too, in cells and meshes of their own, and each method has one cutoff for them and the slab. Atoms count as bonded within 1.22 times the sum of their covalent radii plus 0.1 Å, and hollows of different stacking aren't told apart.", "search": "The learned potential PET-MAD began 18 scans and 40 guesses with the bonds half made, and refined the lowest, which it also tried at 24 other places. Another learned potential climbed from 32 copies of the lowest tops. DFT tried 1 of the lowest paths, and a lower one may exist. Moves between sites and conformers are taken to be faster than the step. One calculator jumped between all these structures, which is the likely cause of any warning on its trajectory's energy.", "known_errors": ["Against 15 barriers of small molecules on Ru, Rh, Ir and NiAl, derived from measurements (three are those of functionals that match molecular beams, one of them RPBE), the mean absolute error was 0.41 eV (46% of the mean size) in rev-vdW-DF2, 0.50 (55%) in r²SCAN+rVV10, 0.35 (39%) in optB88-vdW and 0.16 (18%) in RPBE. On average rev-vdW-DF2 put the 7 from the gas 0.56 eV (77%) too low, the 5 splittings on the surface 0.29 eV (31%) too low and the 3 recombinations 0.28 eV (22%) too high. In rev-vdW-DF2, 29 differences between them of over 0.2 eV (0.87 on average) were 58% off, and 86% had the right sign. So rev-vdW-DF2 missed our pass mark (0.2 eV and 25%, with differences under 50% off and 85% right in sign). RPBE met it. Trends between faces are barely tested. No measured case had a halogen, a precursor or a large ligand, or was on Mo or a silicide.", "In all 26 whole reactions that were checked against tabulated enthalpies (of metal halides, carbonyls and RuO₄), all four methods put the way from the gaseous precursor to the film too far uphill, by a mean 1.6 to 1.9 eV a molecule (47% to 57% of the mean size). Their spread doesn't show this error, and how it's shared among the steps is unknown.", "A random 162 steps were searched again on PET-MAD alone, about three times as hard and from another seed. In rev-vdW-DF2 its top was over 0.1 eV lower (about 14% of a typical barrier) in 24, and that much higher in 11. Only 10 of the lower ones were converged saddles that lead to the products, and those were at most 0.5 eV lower.", "As a test of the program alone, VASP made r²SCAN+rVV10 single points on the same structures for 1099 steps of smaller fragments without spin. Its barriers differed from our DFT code's by a mean 0.004 eV (0.6% of their mean size), and by at most 0.03."], "outcome": "The top is a saddle that was converged on DFT's forces, with a negative curvature along its mode. DFT relaxations from its two sides gave the structures before and after it. Those could stop at 0.05 eV/Å, so either may be a shelf and no true minimum.", "top_above_the_reactants_eV": {"rev-vdW-DF2": 0.06, "r²SCAN+rVV10": 0.02, "optB88-vdW": 0.05, "RPBE": 0.04, "range": "0.04 eV, of values near zero (0.04 eV without RPBE)"}, "top_above_the_free_molecule_eV": {"rev-vdW-DF2": -4.55, "r²SCAN+rVV10": -5.38, "optB88-vdW": -4.64, "RPBE": -2.94, "range": "2.44 eV, 56% of their mean size (0.83 eV without RPBE)", "signs": "agree"}, "reaction_energy_eV": {"rev-vdW-DF2": -0.75, "r²SCAN+rVV10": -0.9, "optB88-vdW": -0.83, "RPBE": -0.64, "range": "0.26 eV, 33% of their mean size (0.15 eV without RPBE)", "signs": "agree"}, "rates": {"about": "By transition-state theory, at kT/h over the highest in free energy of the top and the two sides, with no tunnelling, diffusion or count of equivalent paths. Where two fragments meet, a constant is per site, and is to be multiplied by both coverages. The adsorbate's atoms vibrate harmonically on a rigid slab, with imaginary modes and those under 50 cm⁻¹ raised to that, which understates the entropy of what is loosely bound.", "°C": [200, 300, 400], "forward": {"rev-vdW-DF2_zero_point_change_to_the_top_eV": -0.02, "rev-vdW-DF2_prefactor_over_the_top_at_300_°C_per_s": "4.6e+12", "log10_rate_constant_per_s": {"rev-vdW-DF2": [12.2, 12.3, 12.3], "r²SCAN+rVV10": [12.5, 12.6, 12.6], "optB88-vdW": [12.3, 12.4, 12.4], "RPBE": [12.3, 12.4, 12.5], "range": [0.3, 0.3, 0.3], "range_without_RPBE": [0.3, 0.3, 0.3]}}, "backward": {"rev-vdW-DF2_zero_point_change_to_the_top_eV": 0.0, "rev-vdW-DF2_prefactor_over_the_top_at_300_°C_per_s": "2.8e+12", "log10_rate_constant_per_s": {"rev-vdW-DF2": [3.8, 5.3, 6.4], "r²SCAN+rVV10": [2.6, 4.3, 5.5], "optB88-vdW": [3.1, 4.7, 5.9], "RPBE": [5.2, 6.5, 7.3], "range": [2.6, 2.2, 1.8], "range_without_RPBE": [1.2, 1.0, 0.9]}}, "from_the_gas": {"about": "Of an ideal gas that is trapped at every collision, and then either leaves or takes this step, on 15 sites a nm².", "collisions_per_site_and_s_at_10_Pa": [5800.0, 5300.0, 4900.0], "log10_chance_per_collision": {"rev-vdW-DF2": [0.0, 0.0, 0.0], "r²SCAN+rVV10": [0.0, 0.0, 0.0], "optB88-vdW": [0.0, 0.0, 0.0], "RPBE": [0.0, 0.0, 0.0], "range": [0.0, 0.0, 0.0], "range_without_RPBE": [0.0, 0.0, 0.0]}}}, "in_rev-vdW-DF2": {"apart": {"RuOF4*": "Ru to 3 Ru; F to 1 Ru (×3); O to 2 Ru", "RuF4*": "Ru to 1 Ru; F to 1 Ru (×4)", "O*": "O to 3 Ru"}, "along_the_path": {"before": {"eV_against_the_top_on_the_structures_mesh": -0.04, "parting_Ru1–O6_Å": 2.07, "bonded": "Ru to 3 Ru; F to 1 Ru (×3); O to 2 Ru"}, "top": {"eV_against_the_top_on_the_structures_mesh": 0.0, "parting_Ru1–O6_Å": 2.46, "bonded": "Ru to 3 Ru; F to 1 Ru (×3); O to 3 Ru"}, "after": {"eV_against_the_top_on_the_structures_mesh": -0.4, "parting_Ru1–O6_Å": 3.16, "bonded": "Ru to 3 Ru; F to 1 Ru (×3); O to 3 Ru"}}, "at_the_top": {"bonds_to_the_slab_Å": {"Ru1–Ru(s)": [2.42, 2.67, 2.87], "F3–Ru(s)": [2.11], "F4–Ru(s)": [2.13], "F5–Ru(s)": [2.13], "O6–Ru(s)": [2.03, 2.04, 2.1]}, "own_bonds_Å": {"Ru1–F2": 1.89, "Ru1–F3": 2.01, "Ru1–F4": 2.09, "Ru1–F5": 1.98}, "bader_charge_e": -1.8, "bader_charges_e": {"Ru1": 1.37, "F2": -0.53, "F3": -0.59, "F4": -0.61, "F5": -0.57, "O6": -0.87}, "work_function_eV": {"clean": 5.3, "with_it": 6.32}, "d_band_centre_of_the_bonded_atoms_when_clean_eV": -1.46, "largest_move_of_a_slab_atom_Å": 0.11, "wavenumbers_cm-1": "45 68 85 111 150 175 186 205 252 282 314 341 346 374 452 460 472 600", "structure_Å": "Ru1 0.00 0.00 2.06; F2 0.46 -0.43 3.85; F3 -1.78 -0.92 2.17; F4 1.77 1.10 2.06; F5 -0.80 1.81 2.18; O6 0.76 -2.21 1.30; Ru(s) -1.92 -0.73 0.07; Ru(s) 0.90 -0.71 -0.06; Ru(s) -0.51 1.70 0.07; Ru(s) 2.20 1.60 0.03; Ru(s) -0.58 -3.12 0.06; Ru(s) 2.22 -3.07 0.07"}}, "doubts": ["Some of these results are doubtful; see the notes after them."], "notes_on_the_results": {"doubts": ["On a rigid slab the saddle has no imaginary mode, so its lowest one is left out of the rates."]}, "run_times": ["a search for a fragment's poses with the learned potential PET-MAD (70 atoms): 624 s on 16 vCPUs (AMD EPYC).", "a search for a step's saddles with the learned potential PET-MAD (70 atoms): 1,238 s on 16 vCPUs (AMD EPYC).", "rev-vdW-DF2 search for a saddle and its ends in our DFT code, with the learned potential PET-MAD choosing the steps (70 atoms): 330 s on 16 vCPUs (AMD EPYC).", "rev-vdW-DF2 relaxation of a slab in our DFT code (64 atoms): 29 s on 16 vCPUs (AMD EPYC).", "rev-vdW-DF2 single point on a slab in our DFT code, with a search for lower electronic states, 3 runs (64 to 70 atoms): 16 to 357 s each on 16 vCPUs (AMD EPYC).", "r²SCAN+rVV10 single point on a slab in our DFT code, with a search for lower electronic states, 2 runs (64 to 70 atoms): 130 to 226 s each on 16 vCPUs (AMD EPYC).", "optB88-vdW single point on a slab in our DFT code, with a search for lower electronic states, 2 runs (64 to 70 atoms): 32 to 61 s each on 16 vCPUs (AMD EPYC).", "RPBE single point on a slab in our DFT code, with a search for lower electronic states, 2 runs (64 to 70 atoms): 24 to 47 s each on 16 vCPUs (AMD EPYC).", "searches for saddles and their ends with a learned potential, and not DFT (70 atoms): 34 s on one shared H100.", "rev-vdW-DF2 force constants of an adsorbate by finite differences in our DFT code (70 atoms): 358 s on 16 vCPUs (AMD EPYC)."]}